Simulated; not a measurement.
{"formula": "Cr3Ni12In", "space_group": "P4/mmm", "property": "magnetic ground state among collinear orders", "method": {"name": "r²SCAN", "program": "dft", "known_error": "On metals of V to Ni other than oxides and halides in our tests, it told rightly whether a magnet has a net moment or is an antiferromagnet in 82 of 96, made strong magnets' net moments 14% too large on average, and gave moments to 13 of 22 that have no magnetic order. Its competing phases and elements may have used any of our builds. Put on one zero, their energies agreed within 0.13 meV per atom in nine of ten, but about one magnetic run in fifty ended in another state."}, "notes": ["The moments are spins alone, and a site's is that within a sphere whose radius is about 0.4 of its atom's shortest bond.", "A label such as Cr1 counts that element's sites, in the structure's order.", "The polarisation is averaged over about 0.1 eV.", "Moments that are too large can reverse the polarisation's sign, as they do in iron.", "r²SCAN puts the magnetic metals Cr, Fe and Co too low in energy beside many of their compounds, so one that has been made can seem unstable, most of all where that element is among its competing phases.", "In our tests r²SCAN made most magnetic metals' net moments too large, a few by over half. A weak moment can be several times too large, and even a large one may not be real."], "caution": "Some of these results are doubtful; see the notes after them.", "structure": {"cell": {"a": 3.573, "c": 14.255}, "sites": [["Cr", "1a", 0, 0, 0], ["Cr", "2g", 0, 0, 0.2439], ["Ni", "1c", 0.5, 0.5, 0], ["Ni", "1d", 0.5, 0.5, 0.5], ["Ni", "2h", 0.5, 0.5, 0.2437], ["Ni", "4i", 0, 0.5, 0.1223], ["Ni", "4i", 0, 0.5, 0.3638], ["In", "1b", 0, 0, 0.5]], "relaxed_in": "r²SCAN", "starting_structure": "a guess, made by putting other elements into a known structure and scaling its cell"}, "values": {"magnetic_order": "ferrimagnetic", "kind_of_order_is_decided_in_this_method": false, "net_moment_μB_per_formula_unit": 5.73, "magnetisation_T": 0.37, "site_moments_μB": {"Cr1": 2.66, "Cr2": 2.44, "Ni1": -0.29, "Ni2": -0.08, "Ni3": -0.27, "Ni4": -0.16, "Ni5": -0.23}, "spin_polarisation_at_fermi_level_percent": 85, "list_of_orders": [{"order": "parallel spins on Cr1 and Cr2 with Ni1 and Ni3 opposed", "energy_meV_per_magnetic_atom": 0}, {"order": "spins opposed in none of the Cr1–Cr2 pairs at 3.48 Å, none of the Cr1–Cr1 pairs at 3.57 Å and all of the Cr2–Cr2 pairs at 7.30 Å", "energy_meV_per_magnetic_atom": 2.7}, {"order": "spins opposed in all of the Cr1–Cr2 pairs at 3.48 Å, all of the Cr1–Cr1 pairs at 3.57 Å and none of the Cr2–Cr2 pairs at 7.30 Å", "energy_meV_per_magnetic_atom": 30}]}, "ground_state": {"method": "r²SCAN", "program": "dft", "energy_above_hull_meV_per_atom": 38}, "notes_on_the_results": {"notes": ["By their coarse meshes of k-points, the list's energies can be several meV off.", "The magnetic order is undecided, since the lowest states are too close to rank with confidence. One of them has opposed spins and no net moment, and the values are for another.", "This is the lowest state found from 16 collinear starts. The list's distances and energies, per Cr, are from rougher runs with fewer k-points, on the structure relaxed from parallel spins. With the full k-points, and relaxed only where that promised a gain, the best other state whose large spins aren't parallel lies 1.9 meV per Cr higher. The list leaves out further states, from +33 up."]}}